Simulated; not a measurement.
{"formula": "Ti4Zn5Ga", "space_group": "C2/m", "property": "relaxed structure and formation energy", "method": {"name": "r²SCAN", "program": "dft", "known_error": "On alloys and other crystals with few anions or none in our tests, it missed measured formation enthalpies by 0.05 eV per atom and volumes by 1.5% on average. Its competing phases and elements may have used any of our builds. Put on one zero, their energies agreed within 0.13 meV per atom in nine of ten, but about one magnetic run in fifty ended in another state."}, "notes": ["A learned potential took the relaxation's first steps, and DFT finished it. No distortion of lower symmetry was looked for, except any that an order of spins or orbitals brings, so the crystal may be unstable against one.", "The hull is built from a list of measured and predicted phases of these elements, in the same method. Most of those were relaxed by a learned potential and then loosely by DFT, which in a few left the potential's cell as it was.", "In our tests the cohesive energies of 22 transition metals missed by 0.4 eV per atom on average, and a compound carries its elements' errors in proportion.", "The states at the Fermi level are averaged over about 0.1 eV.", "A label such as Ti1 counts that element's sites, in the structure's order.", "The formation energy is relative to ω-Ti (lower in r²SCAN than its usual form), hcp Zn and α-Ga.", "Our list of phases has no other structure of this formula, so none was compared.", "r²SCAN can give a metal moments that are too large, or that the real one lacks, and can choose the wrong order."], "values": {"formation_energy_eV_per_atom": -0.272, "energy_above_hull_meV_per_atom": 74, "cohesive_energy_eV_per_atom": 3.17, "band_gap_eV": 0.0, "states_at_fermi_level_per_eV_per_atom": 0.41, "unenhanced_sommerfeld_coefficient_mJ_per_K2_per_mol_of_atoms": 0.98, "density_g_per_cm3": 6.43, "volume_Å3_per_atom": 15.19, "magnetic_order": "antiferromagnetic", "kind_of_order_is_decided_in_this_method": true, "net_moment_μB_per_formula_unit": 0.0, "dimensions_of_bonding": 3, "is_polar": false, "nearest_neighbours_Å": {"Ti–Ga": 2.73, "Ti–Zn": 2.73, "Zn–Zn": 2.73}, "neighbours": {"Ti1": "7 Zn at 2.73 to 2.84 Å, 4 Ti (2 at 2.78 and 2 at 2.79 Å) and 1 Ga at 2.82 Å [cuboctahedron]", "Ti2": "2 Ga at 2.73 Å, 8 Zn at 2.77 to 2.81 Å and 2 Ti at 2.78 Å [cuboctahedron]", "Zn1": "6 Zn (4 at 2.73 and 2 at 2.76 Å), 2 Ga at 2.80 Å and 4 Ti at 2.81 Å [cuboctahedron]", "Zn2": "7 Ti at 2.73 to 2.84 Å and 5 Zn (3 at 2.76 and 2 at 2.82 Å) [cuboctahedron]", "Zn3": "4 Zn (2 at 2.73 and 2 at 2.76 Å), 6 Ti at 2.74 to 2.81 Å and 2 Ga at 2.82 Å [cuboctahedron]", "Ga": "6 Ti (4 at 2.73 and 2 at 2.82 Å) and 6 Zn (2 at 2.80 and 4 at 2.82 Å) [cuboctahedron]"}, "shortest_distances_of_other_pairs_Å": {"Ga–Ga": 3.9}, "lowest_mixture_of_other_formulas": [{"formula": "TiZn2", "space_group": "P6_3/mmc", "share_of_atoms": 0.72, "formation_energy_eV_per_atom": -0.29, "structure_is_from": "the Materials Project"}, {"formula": "Ti5Ga3", "space_group": "I4/mcm", "share_of_atoms": 0.24, "formation_energy_eV_per_atom": -0.507, "structure_is_from": "the Materials Project"}, {"formula": "TiZn2Ga", "space_group": "P4/mmm", "share_of_atoms": 0.04, "formation_energy_eV_per_atom": -0.374, "structure_is_by_analogy": true}], "energy_above_that_mixture_meV_per_atom": 74}, "structure": {"cell": {"a": 14.275, "b": 3.899, "c": 5.599, "beta": 102.92}, "sites": [["Ti", "4i", 0.203, 0, 0.6083], ["Ti", "4i", 0.4004, 0, 0.2083], ["Zn", "2a", 0, 0, 0], ["Zn", "4i", 0.1982, 0, 0.0988], ["Zn", "4i", 0.3999, 0, 0.7073], ["Ga", "2c", 0, 0, 0.5]], "relaxed_in": "r²SCAN", "before_relaxation": {"source": "a calculated one from the Alexandria database", "space_group": "C2/m", "cell": {"a": 14.411, "b": 3.939, "c": 5.621, "beta": 104.54}, "sites": [["Ti", "4i", 0.202, 0, 0.6005], ["Ti", "4i", 0.4004, 0, 0.2102], ["Zn", "2a", 0, 0, 0], ["Zn", "4i", 0.1999, 0, 0.0945], ["Zn", "4i", 0.3998, 0, 0.7116], ["Ga", "2c", 0, 0, 0.5]]}}, "run_times": {"relaxation_and_ground_state": ["The learned potential PET-MAD, first guess at the structure, which DFT may not use (10 atoms): 11 s on 4 vCPUs (AMD EPYC).", "r²SCAN single point, 2 runs (10 atoms): 11 s (72 k-points, spin-polarised) and 16 s (336 k-points, light settings) on 4 vCPUs (AMD EPYC).", "r²SCAN single point, 33 runs (spin-polarised): from 11 s (10 atoms, 336 k-points, light settings) to 38 s (20 atoms, 324 k-points) on 16 vCPUs (AMD EPYC), summing to 11 min.", "r²SCAN relaxation, 2 runs (spin-polarised): 25 s (10 atoms, 240 k-points, 6 steps) and 66 s (20 atoms, 324 k-points, 5 steps) on 16 vCPUs (AMD EPYC).", "r²SCAN single point with band energies (20 atoms, 324 k-points, bands at 236 k-points, spin-polarised): 83 s on 16 vCPUs (AMD EPYC).", "Together these used 3.9 vCPU-hours."]}}